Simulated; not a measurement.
{"formula": "CaFeSi2O6", "space_group": "C2/c", "property": "a calculation that gave no result", "of": {"calculation": "a core-hole calculation", "settings": {"element": "Fe", "functional": "r2scan+u"}}, "method": {"name": "a core-hole calculation in r²SCAN+U, for the crystal as relaxed in r²SCAN+U (U = 2.5 eV on Fe)", "program": "dft"}, "notes": ["The remaining notes are on the crystal's structure and ground state.", "In our tests on oxides, the gap in r²SCAN with a U missed measured ones by 0.5 eV on average, and was about as often too wide as too narrow.", "r²SCAN+U can choose the wrong magnetic order, or give one to a crystal that really has none."], "structure": {"cell": {"a": 9.848, "b": 9.034, "c": 5.256, "beta": 104.67}, "sites": [["Ca", "4e", 0, 0.1999, 0.25], ["Fe", "4e", 0, 0.5912, 0.25], ["Si", "8f", 0.2117, 0.0926, 0.7658], ["O", "8f", 0.1199, 0.4085, 0.1546], ["O", "8f", 0.1359, 0.2461, 0.6751], ["O", "8f", 0.1499, 0.0197, 0.006]], "relaxed_in": "r²SCAN+U (U = 2.5 eV on Fe)", "starting_structure": "a measured one from the Crystallography Open Database"}, "ground_state": {"method": "r²SCAN+U", "program": "dft", "energy_above_hull_meV_per_atom": 0, "magnetic_order": "antiferromagnetic"}, "notes_on_the_results": {"notes": ["The DFT code gave no binding energy, since with the hole the supercell's moments or occupations changed by more than it allows for a hole."]}, "run_times": {"this_calculation": ["r²SCAN+U single point (40 atoms, 10 k-points, spin-polarised): 24 s on 4 vCPUs (AMD EPYC).", "PBEsol+U DFPT permittivity and Born charges with their ground state (40 atoms, 24 k-points, 48-point k-mesh for the field's response in a reduced basis, spin-polarised): 7.0 min on 16 vCPUs (AMD EPYC).", "pydefect, image-charge correction: 2 s on 4 vCPUs (AMD EPYC).", "r²SCAN+U ΔSCF core-level binding energy from a ground state and a core-hole run, with its final state rejected (80 atoms, 5 k-points, spin-polarised): 6.2 min on 16 vCPUs (AMD EPYC).", "Together these used 3.5 vCPU-hours."]}}